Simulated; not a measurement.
{"formula": "CdGa2SnAs4", "space_group": "I-42m", "property": "surface energy and band edges", "of": {"face": "(1 0 1)", "termination": "half a plane of Cd, with As at 0.61 Å beneath it as cut"}, "method": {"name": "r²SCAN+rVV10 on a slab, with HSE06 for the band edges that are marked so", "program": "dft", "known_error": "In our tests on ten faces, ionisation energies were on average 0.4 eV off in HSE06 and 0.8 in r²SCAN, and up to 1.1 and 1.7 too low (MgO), and seven faces' affinities 0.3 and 0.4 eV off on average, and up to 0.9 and 1.2; the surface energy is untested."}, "notes": ["The band edges are the crystal's own, and leave out the face's states in the gap.", "The cut leaves half of one plane on each side, and a face that ends in a whole plane can have very different values.", "The cut breaks 5.2 Cd–As (2.60 Å) and 5.2 Ga–As (2.47 Å) bonds per nm², for the two new faces together.", "The slab is bare and stoichiometric. A learned potential (PET-OMat) chose its cut and starting positions, from which r²SCAN+rVV10 relaxed it, with its middle held. A reconstruction may have been missed.", "The remaining notes are on the crystal's structure and ground state.", "The ground state's two gaps alone don't show whether spin–orbit coupling has inverted the bands.", "With spin–orbit coupling a gap in r²SCAN+rVV10 is usually too narrow, unless the bands are inverted, so it needn't be nearer the real one than the gap without."], "caution": "Some of these results are doubtful; see the notes after them.", "values": {"surface_energy_J_per_m2": 0.91, "ionisation_energy_eV": 4.83, "electron_affinity_eV": 4.56, "ionisation_energy_hse06_eV": 4.97, "electron_affinity_hse06_eV": 4.34, "filled_surface_states_above_valence_top_eV": 0.28, "tensile_surface_stress_averaged_over_directions_N_per_m": 0.2, "outer_atoms_move_out_from_slab_middle_A": {"Cd": -0.73}}, "structure": {"cell": {"a": 5.852, "c": 11.732}, "sites": [["Cd", "2a", 0, 0, 0], ["Ga", "4d", 0, 0.5, 0.25], ["Sn", "2b", 0, 0, 0.5], ["As", "8i", 0.2502, 0.2502, 0.1346]], "relaxed_in": "r²SCAN+rVV10", "starting_structure": "a calculated one from the Alexandria database", "slab": {"atoms": 64, "thickness_A": 20.9, "surface_cell": {"a": 5.85, "b": 13.11, "gamma": 90.0}}}, "ground_state": {"method": "r²SCAN+rVV10", "program": "dft", "energy_above_hull_meV_per_atom": 24, "magnetic_order": "none"}, "notes_on_the_results": {"notes": ["The values leave out spin–orbit coupling, which takes the crystal's gap from 0.27 to 0.17 eV, and can move both band edges. If it inverts the bands, the real face may have states that cross the gap.", "The remaining notes are on the crystal's structure and ground state.", "In r²SCAN+rVV10, a gap as narrow as this crystal's is often half the real one, or less."]}, "run_times": {"this_property": ["The learned potential PET-OMat, first guess at the structure, which DFT may not use (8 atoms): 11 s on 4 vCPUs (AMD EPYC).", "The learned potential PET-OMat, screening and relaxations of candidate slabs, 3 runs (at most 128 atoms): from 51 s (1 face) to 4.3 min (13 faces) on 16 vCPUs (AMD EPYC), summing to 6.5 min.", "r²SCAN+rVV10 single point, 13 runs: from 20 s (8 atoms, 1,024 k-points) to 2.0 min (40 atoms, 64 k-points, cell with vacuum) on 16 vCPUs (AMD EPYC), summing to 13 min.", "r²SCAN+rVV10 single point, 6 runs: from 22 s (8 atoms, 144 k-points) to 54 s (16 atoms, 105 k-points) on 4 vCPUs (AMD EPYC), summing to 3.6 min.", "r²SCAN+rVV10 relaxation in a fixed cell, 6 runs (cell with vacuum): from 25 s (32 atoms, 16 k-points, 2 steps) to 2.2 min (40 atoms, 16 k-points, 8 steps) on 16 vCPUs (AMD EPYC), summing to 8.3 min.", "r²SCAN+rVV10 single point with band energies, 3 runs (cell with vacuum): from 49 s (32 atoms, 25 k-points, bands at 28 k-points) to 3.5 min (64 atoms, 15 k-points, bands at 18 k-points) on 16 vCPUs (AMD EPYC), summing to 5.8 min.", "r²SCAN+rVV10 single point with band energies, 2 runs (8 atoms, bands at 1 k-point): 10 s (75 k-points) and 11 s (5×5×5 k-mesh) on 4 vCPUs (AMD EPYC).", "HSE06 single point (8 atoms, 75 k-points): 20 s on 16 vCPUs (AMD EPYC).", "HSE06 single point with band energies (8 atoms, 75 k-points, bands at 3 k-points): 35 s on 16 vCPUs (AMD EPYC).", "HSE06 single point, 2 runs (24 atoms, 9 k-points, cell with vacuum): 5.4 to 9.3 min each on 16 vCPUs (AMD EPYC).", "HSE06 single point (48 atoms, 6 k-points, cell with vacuum): 48 min on 32 vCPUs (AMD EPYC).", "Together these used 39 vCPU-hours.", "These runs were for 5 cuts of its faces together."]}}